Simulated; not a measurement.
{"formula": "Sr3Sc4O9", "space_group": "R3", "property": "quasiparticle band gap", "method": {"name": "G₀W₀ from r²SCAN, without phonons or spin–orbit coupling, but for the values that name the coupling", "program": "dft", "known_error": "In our tests on 25 oxides such as SnO₂, CaO and LaAlO₃, G₀W₀ from r²SCAN missed 12 measured band gaps by 0.4 eV on average, either way, and lay 0.3 above 13 edges of absorption."}, "notes": ["For the gap with spin–orbit coupling, each band edge is moved as the coupling moves it in r²SCAN.", "Excitons absorb light below this gap: by some tens of meV in a covalent semiconductor, by up to several tenths of an eV in an oxide, and by 1 to 4 eV where molecular ions or separate groups, such as NO₂⁻ or VO₄³⁻, hold them.", "The DFT code gives the quasiparticle levels, and our own scripts extrapolate them in plane waves and k-points and interpolate them onto a denser mesh of k-points.", "Coordinates of k are in the reciprocal axes of the conventional cell."], "caution": "Some of these results are doubtful; see the notes after them.", "structure": {"cell": {"a": 5.671, "c": 23.6}, "sites": [["Sr", "3a", 0, 0, 0], ["Sr", "3a", 0, 0, 0.1686], ["Sr", "3a", 0, 0, 0.5774], ["Sc", "3a", 0, 0, 0.3029], ["Sc", "3a", 0, 0, 0.4276], ["Sc", "3a", 0, 0, 0.7415], ["Sc", "3a", 0, 0, 0.8669], ["O", "9b", 0.0127, 0.5733, 0.0294], ["O", "9b", 0.1068, 0.3347, 0.9182], ["O", "9b", 0.1151, 0.7735, 0.4763]], "relaxed_in": "r²SCAN", "starting_structure": "a calculated one from the Alexandria database"}, "values": {"band_gap_eV": 5.55, "gap_type": "indirect, but nearly direct", "valence_top_at": "zone-boundary point k = (0, 0, 1.5)", "conduction_bottom_at": "Γ", "least_direct_gap_eV": 5.59, "least_direct_gap_at": "Γ", "numerical_error_eV": 0.09, "quasiparticle_weight_at_valence_top": 0.76, "quasiparticle_weight_at_conduction_bottom": 0.83, "gap_between_the_same_states_in_r²SCAN_eV": 4.09, "gap_between_the_same_states_with_bare_exchange_eV": 13.5, "band_gap_with_spin_orbit_eV": 5.55, "least_direct_gap_with_spin_orbit_eV": 5.59}, "ground_state": {"method": "r²SCAN", "program": "dft", "energy_above_hull_meV_per_atom": 39, "band_gap_eV": 4.09, "magnetic_order": "none"}, "notes_on_the_results": {"notes": ["Other k-points, in another valley or along a flat band, lie so near an edge in energy that whether the gap is direct is too close to tell. Taken at face value, the valence band is 0.04 eV lower at Γ than at the zone-boundary point k = (0, 0, 1.5).", "On 32 k-points, with the screening and the empty bands cut off at 100 eV, G₀W₀'s gap is an unconverged 5.05 eV. Extrapolating the mesh, from 16 and 32 points, changes that by 0.00 eV. Extrapolating the basis, by runs with harder PAW files and cutoffs of up to 260 eV on a coarser mesh, and by a remainder that is fitted to higher cutoffs in small cells, changes it by +0.49 eV. The numerical error is about ±0.09 eV, mostly from the basis.", "Spin–orbit coupling changes r²SCAN's gap by under 0.02 eV."]}, "run_times": {"this_property": ["G₀W₀@r²SCAN quasiparticle energies with their ground state, 4 runs (16 atoms): from 12 s (4 k-points, 562 bands, 100 eV screening cutoff) to 38 s (16 k-points, 562 bands, 100 eV screening cutoff) on 4 vCPUs (AMD EPYC), summing to 1.8 min.", "G₀W₀@r²SCAN quasiparticle energies with their ground state, 2 runs (16 atoms): 36 s (32 k-points, 562 bands, 100 eV screening cutoff) and 38 s (4 k-points, 2,150 bands, 260 eV screening cutoff) on 16 vCPUs (AMD EPYC).", "r²SCAN+SOC single point with band energies (16 atoms, 49 k-points, with a search for the band edges over many further k-points): 13 s on 16 vCPUs (AMD EPYC).", "Together these used 30 vCPU-minutes."]}}